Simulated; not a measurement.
{"formula": "AgBS2", "space_group": "I-42d", "property": "Seebeck coefficient against doping and temperature", "of": {"carriers": "holes"}, "method": {"name": "Boltzmann equation at a constant relaxation time, on r²SCAN's bands with spin–orbit coupling", "program": "The DFT code and BoltzTraP2 26.3.1", "known_error": "In our only tests with gaps over 1 eV in r²SCAN, on three oxides and TiCoSb, whose gaps reach 2.2 eV, it fell short of all 14 measured coefficients, typically by a third."}, "notes": ["BoltzTraP2 interpolated the bands from 247 k-points that symmetry leaves distinct, and misses further points near the edges by about 1 meV.", "Each mass is that of one parabolic band with as many holes and the same conductivity or Seebeck coefficient.", "The values without an axis are for grains of all orientations side by side.", "While one sign of carrier conducts, the coefficient depends on how the relaxation time changes with energy, and not on its length. The second set of values has scattering in proportion to the density of states, which in doped crystals missed measurements by more, nearly always falling short, and sometimes had the wrong sign.", "Doping only moves the Fermi level in the static crystal's bands, which is crude at 10²¹ per cm³. Phonon drag and polarons are left out, and whether the crystal can be so doped or so heated isn't calculated.", "The remaining notes are on the crystal's structure and ground state.", "r²SCAN puts Cu's and Ag's filled d levels too high, so such a compound's gap is typically 0.6 to 1.1 eV too narrow, and can close."], "caution": "Some of these results are doubtful; see the notes after them.", "structure": {"cell": {"a": 5.499, "c": 8.539}, "sites": [["Ag", "4a", 0, 0, 0], ["B", "4b", 0, 0, 0.5], ["S", "8d", 0.3397, 0.25, 0.125]], "relaxed_in": "r²SCAN", "starting_structure": "a calculated one from the Alexandria database"}, "values": {"net_doping_per_cm3": [1e+18, 1e+19, 1e+20, 1e+21], "seebeck_coefficient_microvolt_per_K": {"300 K": [664, 466, 274, 111], "600 K": [767, 569, 372, 189], "900 K": [820, 622, 424, 232]}, "seebeck_coefficient_with_scattering_by_density_of_states_microvolt_per_K": {"300 K": [574, 378, 194, 63], "600 K": [695, 497, 302, 132], "900 K": [761, 563, 366, 183]}, "seebeck_coefficient_by_axis_microvolt_per_K": {"a": {"300 K": [668, 470, 278, 116], "600 K": [771, 573, 376, 192], "900 K": [823, 624, 427, 234]}, "c": {"300 K": [651, 453, 259, 89], "600 K": [750, 552, 355, 176], "900 K": [807, 609, 412, 222]}}, "conductivity_over_relaxation_time_1e18_per_ohm_m_s": {"300 K": [0.027, 0.27, 2.6, 22], "600 K": [0.021, 0.21, 2.1, 20], "900 K": [0.019, 0.19, 1.9, 18]}, "conductivity_over_relaxation_time_by_axis_1e18_per_ohm_m_s": {"a": {"300 K": [0.032, 0.32, 3.1, 27], "600 K": [0.026, 0.26, 2.6, 24], "900 K": [0.023, 0.23, 2.3, 22]}, "c": {"300 K": [0.017, 0.17, 1.6, 12], "600 K": [0.012, 0.12, 1.2, 10], "900 K": [0.0095, 0.095, 0.95, 8.8]}}, "fermi_level_below_the_valence_band_top_eV": {"300 K": [-0.13, -0.07, 0.0, 0.08], "600 K": [-0.33, -0.21, -0.09, 0.05], "900 K": [-0.55, -0.37, -0.19, 0.0]}, "conductivity_mass_in_electron_masses": {"300 K": [1.1, 1.1, 1.1, 1.3], "600 K": [1.3, 1.3, 1.3, 1.4], "900 K": [1.5, 1.5, 1.5, 1.6]}, "seebeck_mass_in_electron_masses": {"300 K": [3.8, 3.8, 3.8, 4.1], "600 K": [4.2, 4.2, 4.2, 4.4], "900 K": [4.2, 4.2, 4.2, 4.2]}, "highest_power_factor_over_relaxation_time_1e10_W_per_m_K2_s": {"300 K": 28, "600 K": 69, "900 K": 95}, "doping_at_that_power_factor_per_cm3": {"300 K": 6e+20, "600 K": 1e+21, "900 K": 1e+21}, "seebeck_coefficient_at_that_power_factor_microvolt_per_K": {"300 K": 146, "600 K": 189, "900 K": 232}, "gap_of_these_bands_eV": 2.33}, "ground_state": {"method": "r²SCAN", "program": "dft", "energy_above_hull_meV_per_atom": 44, "magnetic_order": "none"}, "notes_on_the_results": {"notes": ["The bands have a gap of 2.33 eV, against a gap of 2.35 eV without spin–orbit coupling.", "Within 0.3 eV of their top, the valence bands have maxima at a point near k = (0.65, 0, 0.01) (4 valleys), at a point near k = (0.44, 0, 0.44) (8 valleys, in one spin–orbit branch, 0.01 eV lower), at a point near k = (0.44, 0.01, 0.64) (8 valleys, in one spin–orbit branch, 0.15 eV lower), at the zone-boundary point k = (0.5, 0, 0.5) (4 valleys, in one spin–orbit branch, 0.17 eV lower) and further off at other points. Here k is in the reciprocal axes of the conventional cell. Valleys with a barrier of under 15 meV between them count as one. Where the coupling parts the spins, a valley that is named for a point may lie beside it.", "The highest power factor is sought among the dopings of 10¹⁷ to 10²¹ per cm³ that give the coefficient the carriers' own sign, and leave the Fermi level within 0.5 eV of the gap. At 600 and 900 K it is still rising at one of those limits.", "The remaining notes are on the crystal's structure and ground state.", "The crystal lies 44 meV per atom above another structure of this formula, one built by analogy with a form of NaBS₂, in space group R3c."]}, "run_times": {"this_property": ["r²SCAN+SOC single point with band energies, 3 runs (8 atoms, 75 k-points): from 11 s (bands at 40 k-points) to 16 s (bands at 171 k-points) on 16 vCPUs (AMD EPYC), summing to 39 s.", "BoltzTraP2, band interpolation and Boltzmann transport (8 atoms, 14 bands, 247 irreducible k-points): 6 s on 4 vCPUs (AMD EPYC).", "BoltzTraP2, band interpolation and search for valleys (8 atoms, 14 bands, 247 irreducible k-points): 3 s on 4 vCPUs (AMD EPYC).", "Together these used 11 vCPU-minutes."]}}